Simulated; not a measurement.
{"formula": "Mg2AsPO7", "space_group": "Cm", "property": "band gap under pressure", "method": {"name": "r²SCAN, from cells of slightly less and more volume with the shape and atoms relaxed, at 0 K", "program": "dft", "known_error": "In our tests of r²SCAN on nine mostly stiff crystals without moments, the gap's dE/d ln V was on average 1.0 eV from the measured one and its dE/dP 7 meV per GPa, though a soft crystal's error per GPa can be many times that."}, "notes": ["The remaining notes are on the crystal's structure and ground state.", "The gap in r²SCAN is typically 20 to 30% too narrow, by our tests."], "caution": "Some of these results are doubtful; see the notes after them.", "structure": {"cell": {"a": 6.47, "b": 8.403, "c": 4.658, "beta": 103.44}, "sites": [["Mg", "4b", 0, 0.1895, 0], ["As", "2a", 0.2641, 0, 0.6014], ["P", "2a", 0.7204, 0, 0.4131], ["O", "2a", 0.1172, 0, 0.2572], ["O", "2a", 0.5204, 0, 0.5487], ["O", "2a", 0.8999, 0, 0.6963], ["O", "4b", 0.2201, 0.35, 0.2286], ["O", "4b", 0.2612, 0.1672, 0.7937]], "relaxed_in": "r²SCAN", "starting_structure": "a calculated one from the Open Quantum Materials Database"}, "values": {"gap_slope_with_pressure_meV_per_GPa": 69.5, "gap_slope_with_log_volume_eV": -7.3, "least_direct_gap_slope_with_log_volume_eV": -4.67, "hydrostatic_bulk_modulus_GPa": 105}, "ground_state": {"method": "r²SCAN", "program": "dft", "energy_above_hull_meV_per_atom": 7, "band_gap_eV": 4.99, "magnetic_order": "none"}, "notes_on_the_results": {"notes": ["With 2% less and more volume (steps of 0.02 in ln V), and the shape and atoms relaxed, the pressure changes by +2.19 and −2.01 GPa, which is a bulk modulus of 105 GPa. Each 1% of volume changes a by 0.58%, b by 0.28% and c by 0.25%, and the angles too.", "The r²SCAN gap changes by +142 meV when squeezed and by −150 meV when stretched, so dE/d ln V is −7.30 eV and dE/dP is 69.5 meV per GPa.", "The least direct gap changes by +95 meV when squeezed and by −92 meV when stretched, so its dE/d ln V is −4.67 eV and its dE/dP is 44.5 meV per GPa.", "Its elastic constants didn't settle whether the structure is mechanically stable, and these results are for it with its symmetry kept."]}, "run_times": {"this_property": ["r²SCAN relaxation in a fixed cell, 9 runs (11 atoms, 324 k-points): from 7 s (1 step) to 26 s (6 steps) on 16 vCPUs (AMD EPYC), summing to 2.9 min.", "r²SCAN single point with band energies, 3 runs (11 atoms, 80 k-points): from 15 s (bands at 73 k-points) to 15 s (bands at 68 k-points) on 4 vCPUs (AMD EPYC), summing to 45 s.", "Together these used 49 vCPU-minutes."]}}